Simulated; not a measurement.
{"material": "amorphous Dy₀.₈Al₀.₂O₁.₅ on monolayer MoS₂", "family": "amorphous insulators on monolayer channels", "design": {"channel": "MoS2", "host": "Dy", "guest": "Al", "share": 0.2, "nitrogen": 0}, "what": "one periodic stack of amorphous Dy₀.₈Al₀.₂O₁.₅ and monolayer MoS₂, with two interfaces", "formula": "Al9Dy35Mo12H8O70S24", "method": "A stack is periodic, with one perfect trigonal prismatic sheet of 12 formula units between the two faces of a film of the insulator. The film was melted and quenched alone by the learned potential PET-MAD, with every mass set to 25 u, and four hydrogens on each face, which extra anions balance (two H₂O in an oxide). Restraints kept it within 21 Å, the anions apart, and each hydrogen on an anion near its face. That potential, with D3's dispersion, laid the sheet on the film and set the stack's height. Then r²SCAN+rVV10 relaxed its atoms for up to about eight steps at Γ, and r²SCAN at one other k-point lined up the sheet and the film's middle by the potentials at their atoms. The insulator's edges are medians over 6 cells of the glass alone, which PET-MAD quenched and r²SCAN relaxed. They are from PBE0 with 1/ε∞ of exact exchange, in one snapshot of PET-MAD's zero-point and 300 K vibrations. The sheet is cut from the 2H crystal, as r²SCAN+rVV10 relaxes that. Its edges are the free sheet's in HSE06, each moved as spin–orbit coupling moves r²SCAN's. The code is our DFT code, but for the crystal, the spin–orbit shifts and the glass's ε∞, which are VASP's.", "check_against_measurements": {"summary": "This method failed its check, against 20 barriers for holes by photoemission on MoS₂ and WS₂ of one or more layers. A change of insulator was 1.31 eV off (root mean square), where 0.5 was allowed and predicting no change gives 1.28. The values were 1.0 eV off, and the worst, one each of TiO₂ and ZnO, 2.5 eV. Three changes of channel on silica were 0.95 eV off, against 0.57. Six conduction edges by internal photoemission were from 0.4 eV too low to 1.4 eV too high. These figures are from before hydrogen was tethered to the anions in the melt. The channel's gap, which the barrier for electrons subtracts, is unchecked, as are the density, the permittivity and the bonds.", "properties": {}}, "known_limit": "Where our DFT code holds a lanthanide's 4f shell in the core, it uses pslibrary's PAW files with an added f projector. That projector was set by agreement with VASP, so a repeat in VASP isn't wholly independent.", "caveats": ["The barriers rest on the dipoles of the film's faces, which the potential and the assumed amount of hydrogen set, and the standard errors leave that out. The potential feels no long-range field, and nothing keeps a film unpolarised. So a stack's barriers are for the film's middle, between faces whose own can differ by 2 eV. An insulator that is grown on a sheet may meet it quite differently, and its screening of the sheet's gap isn't included.", "A stack has a gap if r²SCAN gives it over 0.3 eV at its one k-point. The others are averaged in, and the mean is unsound if they are the majority.", "The learned potential treated Dy as Y. DFT has Dy with its 4f shell in the core, so the edges leave out any 4f levels.", "By our own rule, a cell is partly crystallised if its cations' strongest Bragg peak is over half a perfect crystal's. Glassy ones have 0.15 to 0.4 of it, and some lie between.", "The hybrid's gaps of these glasses can miss those of real films by about 2 eV either way. Silica's is 9.9 eV against a measured 8.9 (Afanas'ev and Stesmans, 2000).", "The quick quench leaves defects in some films, such as molecules of water, or silicon with under four anions."], "this_stack": {"electron_barrier_ev": 3.401, "hole_barrier_ev": 0.245, "r2scan_gap_at_one_k_point_ev": 1.044}, "mean_of_all_stacks": {"electron_barrier_ev": 3.401, "hole_barrier_ev": 0.244, "percent_with_a_gap": 100.0}, "partly_crystallised": false, "strongest_bragg_peak_of_the_cations": 0.231, "closest_pair_across_without_hydrogen": {"atoms": "S–O", "angstrom": 2.91}, "hydrogens_on_no_anion": 0, "oxygens_with_two_or_more_hydrogens": 0, "quench_ps": 15.0, "structure_from_learned_potential": {"lattice_angstrom": [[11.0, 0.0, 0.0], [-5.5, 9.526, 0.0], [0.0, 0.0, 24.911]], "sites_fractional": [["Mo", 0.1591, 0.6459, 0.0601], ["S", 0.8235, 0.3111, 0.9988], ["S", 0.823, 0.3097, 0.1232], ["Mo", 0.3251, 0.9783, 0.0598], ["S", 0.9899, 0.6409, 0.9999], ["S", 0.9929, 0.6453, 0.1234], ["Mo", 0.1584, 0.1431, 0.0585], ["S", 0.8255, 0.8106, 0.9975], ["S", 0.825, 0.8119, 0.1224], ["Mo", 0.3256, 0.48, 0.0587], ["S", 0.991, 0.1443, 0.9967], ["S", 0.9925, 0.1413, 0.1209], ["Mo", 0.4922, 0.8126, 0.0598], ["S", 0.1571, 0.4786, 0.9971], ["S", 0.1589, 0.4803, 0.1211], ["Mo", 0.494, 0.3121, 0.0594], ["S", 0.1587, 0.9768, 0.9971], ["S", 0.1597, 0.9798, 0.1224], ["Mo", 0.6593, 0.645, 0.0602], ["S", 0.3264, 0.3122, 0.9966], ["S", 0.3246, 0.312, 0.1198], ["Mo", 0.8242, 0.9768, 0.0594], ["S", 0.4936, 0.6464, 0.9971], ["S", 0.492, 0.6456, 0.1218], ["Mo", 0.658, 0.1441, 0.0603], ["S", 0.3245, 0.8117, 0.9975], ["S", 0.3256, 0.8127, 0.1225], ["Mo", 0.8237, 0.4769, 0.0616], ["S", 0.4925, 0.1442, 0.9975], ["S", 0.4915, 0.1447, 0.1224], ["Mo", 0.9923, 0.8114, 0.0605], ["S", 0.6613, 0.4801, 0.998], ["S", 0.6572, 0.4787, 0.1231], ["Mo", 0.9906, 0.3106, 0.0599], ["S", 0.6585, 0.979, 0.9972], ["S", 0.6593, 0.9785, 0.1224], ["O", 0.0196, 0.0808, 0.4072], ["O", 0.2954, 0.4582, 0.2288], ["Dy", 0.6052, 0.4804, 0.8107], ["O", 0.0394, 0.0839, 0.6021], ["O", 0.7346, 0.6622, 0.4275], ["O", 0.8244, 0.6746, 0.8113], ["Dy", 0.0331, 0.0995, 0.5148], ["O", 0.1689, 0.156, 0.7095], ["O", 0.8429, 0.2324, 0.3764], ["Dy", 0.1081, 0.5245, 0.2668], ["O", 0.567, 0.587, 0.3415], ["O", 0.4148, 0.4617, 0.6465], ["Dy", 0.9686, 0.5893, 0.8224], ["O", 0.5568, 0.6297, 0.7747], ["O", 0.1296, 0.8873, 0.7842], ["Dy", 0.1424, 0.9783, 0.6624], ["O", 0.883, 0.4088, 0.2927], ["O", 0.1542, 0.0179, 0.3137], ["O", 0.0082, 0.5565, 0.7404], ["O", 0.1141, 0.7725, 0.6166], ["Dy", 0.3308, 0.8585, 0.7792], ["Dy", 0.802, 0.9452, 0.6272], ["O", 0.7371, 0.1996, 0.5532], ["O", 0.2269, 0.5302, 0.6011], ["Al", 0.7132, 0.7341, 0.3679], ["O", 0.146, 0.3744, 0.3185], ["Dy", 0.422, 0.2272, 0.5463], ["O", 0.6577, 0.2357, 0.6622], ["O", 0.496, 0.7359, 0.5204], ["Dy", 0.8442, 0.3404, 0.7185], ["Al", 0.9009, 0.99, 0.3551], ["O", 0.262, 0.5052, 0.4699], ["Al", 0.8724, 0.4059, 0.362], ["O", 0.3497, 0.7007, 0.7064], ["Dy", 0.8088, 0.1849, 0.2811], ["Dy", 0.4635, 0.633, 0.2771], ["O", 0.2151, 0.0537, 0.4941], ["Al", 0.329, 0.394, 0.4843], ["Dy", 0.3944, 0.0876, 0.2948], ["Dy", 0.5923, 0.9792, 0.53], ["Dy", 0.4753, 0.6674, 0.6161], ["O", 0.557, 0.8958, 0.7673], ["O", 0.9347, 0.764, 0.5201], ["O", 0.855, 0.9493, 0.7768], ["Dy", 0.1456, 0.2203, 0.2653], ["O", 0.7201, 0.8977, 0.3764], ["Dy", 0.2248, 0.7328, 0.3727], ["O", 0.0779, 0.8176, 0.398], ["O", 0.7466, 0.5472, 0.6855], ["O", 0.4233, 0.7713, 0.4137], ["Dy", 0.5379, 0.3719, 0.6711], ["O", 0.2086, 0.6808, 0.8362], ["Dy", 0.3015, 0.1284, 0.7793], ["O", 0.8215, 0.0871, 0.6939], ["O", 0.2127, 0.7075, 0.493], ["O", 0.7425, 0.3888, 0.7893], ["O", 0.4463, 0.0618, 0.8184], ["Dy", 0.5465, 0.4223, 0.3997], ["O", 0.9958, 0.2783, 0.4871], ["O", 0.9299, 0.0838, 0.2961], ["Al", 0.3603, 0.6887, 0.4742], ["O", 0.5039, 0.4345, 0.4868], ["O", 0.2491, 0.2975, 0.5423], ["O", 0.0356, 0.7719, 0.8893], ["O", 0.0721, 0.36, 0.6984], ["Dy", 0.2303, 0.0742, 0.4036], ["O", 0.8842, 0.3965, 0.8769], ["O", 0.0862, 0.7161, 0.2982], ["O", 0.6341, 0.7767, 0.686], ["O", 0.3544, 0.168, 0.6267], ["O", 0.3097, 0.678, 0.302], ["O", 0.4098, 0.0089, 0.5581], ["Dy", 0.6674, 0.2178, 0.8423], ["O", 0.3534, 0.9602, 0.3677], ["Dy", 0.0895, 0.4837, 0.5324], ["O", 0.8764, 0.818, 0.3332], ["O", 0.7532, 0.4228, 0.4041], ["O", 0.5723, 0.9116, 0.6135], ["Dy", 0.5677, 0.9843, 0.3808], ["O", 0.4297, 0.2329, 0.3558], ["Dy", 0.1362, 0.5878, 0.6707], ["O", 0.6328, 0.8133, 0.2441], ["Dy", 0.99, 0.9065, 0.8361], ["O", 0.1311, 0.1361, 0.8234], ["O", 0.4681, 0.3276, 0.7541], ["O", 0.6884, 0.6981, 0.5895], ["Al", 0.7358, 0.0069, 0.7551], ["O", 0.5564, 0.335, 0.8787], ["O", 0.5984, 0.0882, 0.455], ["Al", 0.7485, 0.3221, 0.5999], ["O", 0.9172, 0.453, 0.6227], ["Dy", 0.7076, 0.7398, 0.5075], ["Dy", 0.1977, 0.3079, 0.637], ["O", 0.0007, 0.2976, 0.2237], ["Dy", 0.9192, 0.6353, 0.4471], ["O", 0.9153, 0.837, 0.6617], ["O", 0.324, 0.9791, 0.7076], ["O", 0.6362, 0.3871, 0.5828], ["O", 0.2812, 0.3015, 0.4229], ["Dy", 0.182, 0.8613, 0.5357], ["Dy", 0.0262, 0.1858, 0.7586], ["O", 0.7964, 0.9612, 0.5281], ["Dy", 0.7954, 0.2782, 0.4687], ["O", 0.0336, 0.5154, 0.3955], ["Dy", 0.8583, 0.6423, 0.6096], ["O", 0.3303, 0.1996, 0.2345], ["Al", 0.0439, 0.8337, 0.3272], ["O", 0.8043, 0.1736, 0.788], ["Dy", 0.0937, 0.3242, 0.4024], ["Al", 0.5071, 0.73, 0.7371], ["Dy", 0.4762, 0.0292, 0.6455], ["O", 0.5903, 0.0819, 0.2982], ["Dy", 0.7808, 0.7314, 0.731], ["O", 0.9026, 0.4857, 0.5076], ["H", 0.9904, 0.2942, 0.1853], ["H", 0.3092, 0.4578, 0.1907], ["H", 0.3871, 0.2593, 0.2058], ["H", 0.7277, 0.8433, 0.2338], ["H", 0.9379, 0.3945, 0.9068], ["H", 0.4871, 0.2987, 0.9066], ["H", 0.992, 0.7386, 0.9236], ["H", 0.2196, 0.7169, 0.8723]]}, "structure_after_r2scan": {"lattice_angstrom": [[11.0, 0.0, 0.0], [-5.5, 9.526, 0.0], [0.0, 0.0, 24.911]], "sites_fractional": [["Mo", 0.1161, 0.6208, 0.0549], ["S", 0.7804, 0.286, 0.9933], ["S", 0.7822, 0.2844, 0.1189], ["Mo", 0.2821, 0.9535, 0.0553], ["S", 0.9459, 0.6163, 0.9945], ["S", 0.9504, 0.6204, 0.1189], ["Mo", 0.1161, 0.1197, 0.0549], ["S", 0.7831, 0.7861, 0.9925], ["S", 0.783, 0.7873, 0.1183], ["Mo", 0.2834, 0.4541, 0.054], ["S", 0.9488, 0.1196, 0.9922], ["S", 0.9488, 0.1182, 0.1172], ["Mo", 0.4491, 0.787, 0.0549], ["S", 0.1152, 0.4536, 0.9919], ["S", 0.1181, 0.4558, 0.1165], ["Mo", 0.4497, 0.287, 0.0555], ["S", 0.1155, 0.953, 0.9925], ["S", 0.1162, 0.9541, 0.1183], ["Mo", 0.6166, 0.6203, 0.0558], ["S", 0.2837, 0.2863, 0.9918], ["S", 0.2817, 0.2874, 0.1168], ["Mo", 0.7818, 0.9525, 0.055], ["S", 0.4513, 0.6211, 0.992], ["S", 0.4493, 0.6208, 0.1173], ["Mo", 0.6154, 0.1188, 0.0557], ["S", 0.282, 0.7874, 0.9921], ["S", 0.2827, 0.7869, 0.1179], ["Mo", 0.7814, 0.4519, 0.057], ["S", 0.4494, 0.1201, 0.9927], ["S", 0.449, 0.1196, 0.1182], ["Mo", 0.9496, 0.7869, 0.0558], ["S", 0.6176, 0.4543, 0.9937], ["S", 0.6145, 0.4532, 0.1192], ["Mo", 0.9488, 0.2864, 0.0551], ["S", 0.6157, 0.9536, 0.9922], ["S", 0.6154, 0.952, 0.1181], ["O", 0.0346, 0.091, 0.4078], ["O", 0.2989, 0.4601, 0.23], ["Dy", 0.6198, 0.49, 0.8103], ["O", 0.0551, 0.0917, 0.6032], ["O", 0.7474, 0.6689, 0.43], ["O", 0.8375, 0.6849, 0.812], ["Dy", 0.0492, 0.1082, 0.5165], ["O", 0.182, 0.1626, 0.7096], ["O", 0.8555, 0.2393, 0.3789], ["Dy", 0.1174, 0.5287, 0.2722], ["O", 0.5798, 0.5928, 0.3444], ["O", 0.4289, 0.4714, 0.6493], ["Dy", 0.9838, 0.6027, 0.8214], ["O", 0.5708, 0.6398, 0.7752], ["O", 0.1437, 0.8877, 0.7899], ["Dy", 0.1549, 0.9884, 0.6597], ["O", 0.8942, 0.4175, 0.2966], ["O", 0.1672, 0.025, 0.3152], ["O", 0.0272, 0.5712, 0.7407], ["O", 0.1281, 0.7792, 0.6162], ["Dy", 0.343, 0.8645, 0.7804], ["Dy", 0.8171, 0.9545, 0.6279], ["O", 0.7507, 0.2073, 0.5557], ["O", 0.2425, 0.5383, 0.6023], ["Al", 0.7258, 0.7404, 0.3706], ["O", 0.1542, 0.3767, 0.3203], ["Dy", 0.437, 0.2346, 0.5478], ["O", 0.67, 0.242, 0.6643], ["O", 0.5115, 0.7453, 0.5224], ["Dy", 0.8635, 0.3549, 0.7179], ["Al", 0.9136, 0.9955, 0.357], ["O", 0.278, 0.5136, 0.471], ["Al", 0.8858, 0.4139, 0.3658], ["O", 0.3641, 0.7133, 0.7085], ["Dy", 0.8234, 0.1946, 0.2869], ["Dy", 0.4674, 0.627, 0.2808], ["O", 0.231, 0.0633, 0.4955], ["Al", 0.3435, 0.401, 0.4861], ["Dy", 0.4082, 0.0957, 0.2968], ["Dy", 0.6045, 0.9876, 0.5326], ["Dy", 0.4915, 0.6765, 0.6168], ["O", 0.5739, 0.9084, 0.7679], ["O", 0.9491, 0.7762, 0.5212], ["O", 0.87, 0.959, 0.7779], ["Dy", 0.1539, 0.2216, 0.2689], ["O", 0.7328, 0.9048, 0.3778], ["Dy", 0.2392, 0.7413, 0.3764], ["O", 0.0931, 0.8266, 0.4006], ["O", 0.76, 0.5558, 0.6873], ["O", 0.4404, 0.782, 0.4155], ["Dy", 0.5518, 0.3804, 0.6724], ["O", 0.2207, 0.6911, 0.8403], ["Dy", 0.3126, 0.1319, 0.7777], ["O", 0.8421, 0.0965, 0.6946], ["O", 0.2286, 0.7159, 0.4927], ["O", 0.7616, 0.4043, 0.7886], ["O", 0.4596, 0.071, 0.8186], ["Dy", 0.5613, 0.4297, 0.4027], ["O", 0.0101, 0.2867, 0.4892], ["O", 0.9383, 0.0844, 0.297], ["Al", 0.3773, 0.6971, 0.4756], ["O", 0.5169, 0.438, 0.4888], ["O", 0.2625, 0.3052, 0.544], ["O", 0.0315, 0.773, 0.8943], ["O", 0.0876, 0.3715, 0.6989], ["Dy", 0.2451, 0.084, 0.4053], ["O", 0.8949, 0.4099, 0.8787], ["O", 0.1, 0.7221, 0.3011], ["O", 0.6484, 0.7864, 0.6864], ["O", 0.3701, 0.178, 0.6283], ["O", 0.3196, 0.6796, 0.3062], ["O", 0.4215, 0.0154, 0.5604], ["Dy", 0.6824, 0.2292, 0.8391], ["O", 0.3676, 0.9695, 0.3692], ["Dy", 0.1076, 0.494, 0.533], ["O", 0.8896, 0.8238, 0.3361], ["O", 0.7677, 0.4309, 0.4082], ["O", 0.5857, 0.9209, 0.6156], ["Dy", 0.5812, 0.9944, 0.3836], ["O", 0.4434, 0.2421, 0.3568], ["Dy", 0.1532, 0.6015, 0.6706], ["O", 0.6254, 0.7878, 0.2351], ["Dy", 0.0025, 0.9154, 0.8363], ["O", 0.146, 0.1431, 0.8232], ["O", 0.4838, 0.3326, 0.7555], ["O", 0.7021, 0.7062, 0.5907], ["Al", 0.7528, 0.0184, 0.7553], ["O", 0.5731, 0.3442, 0.8796], ["O", 0.6102, 0.0995, 0.4576], ["Al", 0.7613, 0.3292, 0.6023], ["O", 0.9286, 0.461, 0.6259], ["Dy", 0.7252, 0.7539, 0.5093], ["Dy", 0.2128, 0.3192, 0.6378], ["O", 0.0064, 0.2983, 0.2255], ["Dy", 0.9324, 0.6446, 0.4498], ["O", 0.9289, 0.8441, 0.6617], ["O", 0.3302, 0.985, 0.7095], ["O", 0.6499, 0.3942, 0.5847], ["O", 0.295, 0.3094, 0.4246], ["Dy", 0.1965, 0.8688, 0.5357], ["Dy", 0.0416, 0.1961, 0.7581], ["O", 0.8114, 0.9729, 0.5303], ["Dy", 0.81, 0.2872, 0.4724], ["O", 0.0491, 0.5214, 0.3975], ["Dy", 0.8717, 0.649, 0.6106], ["O", 0.3387, 0.2043, 0.2344], ["Al", 0.0579, 0.8406, 0.3297], ["O", 0.8207, 0.1863, 0.7874], ["Dy", 0.1076, 0.3317, 0.4054], ["Al", 0.5226, 0.7419, 0.7378], ["Dy", 0.4872, 0.0366, 0.6479], ["O", 0.6034, 0.0875, 0.2998], ["Dy", 0.7945, 0.7417, 0.7312], ["O", 0.9192, 0.4966, 0.5106], ["H", 0.9957, 0.2949, 0.1872], ["H", 0.316, 0.4624, 0.192], ["H", 0.4021, 0.2776, 0.2106], ["H", 0.7256, 0.8436, 0.2383], ["H", 0.9599, 0.4022, 0.9022], ["H", 0.4822, 0.2795, 0.8939], ["H", 0.9488, 0.7158, 0.9153], ["H", 0.2282, 0.7271, 0.8763]]}, "definitions": "The barrier for holes is the channel's valence edge less the insulator's, and that for electrons is the insulator's conduction edge less the channel's. By our own rule, the glass's valence edge passes over one filled level for every 20 anions, which in oxides usually puts it 0.2 to 0.7 eV under the highest, and with nitrogen can put it further. Its conduction edge passes over up to as many empty levels that are spread over fewer than ten atoms.", "run_times": ["r²SCAN and HSE06 on the channel in our DFT code, 2 runs (3 to 12 atoms): 8 to 30 s each on 16 vCPUs (AMD EPYC, Intel Xeon).", "melt, quench and vibrations of the glass with PET-MAD, 6 runs (100 atoms): 2,158 to 2,478 s each on 4 vCPUs (AMD EPYC).", "r²SCAN relaxation of the glass in our DFT code, 6 runs (100 atoms): 211 to 619 s each on 16 vCPUs (AMD EPYC).", "levels of the glass in our DFT code, once with HSE06 and twice with dielectric-dependent PBE0, 6 runs (100 atoms): 226 to 355 s each on 16 vCPUs (AMD EPYC, Intel Xeon).", "melt and quench of the film with PET-MAD, 16 runs (122 atoms): 1,691 to 2,180 s each on 4 vCPUs (AMD EPYC).", "relaxation of the sheet on the film with PET-MAD and D3, 16 runs (158 atoms): 403 to 738 s each on 4 vCPUs (AMD EPYC).", "r²SCAN+rVV10 relaxation of the stack in our DFT code, 15 runs (158 atoms): 76 to 154 s each on 16 vCPUs (AMD EPYC, Intel Xeon).", "r²SCAN+rVV10 relaxation of the stack in our DFT code, with no result as it stopped with an error, 2 runs: 87 to 173 s each on 16 vCPUs (AMD EPYC)."]}